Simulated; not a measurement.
{"formula": "Ca3Ga4Al4", "space_group": "Immm", "property": "relaxed structure and formation energy", "method": {"name": "r²SCAN", "program": "dft", "known_error": "On alloys and other crystals with few anions or none in our tests, it missed measured formation enthalpies by 0.05 eV per atom and volumes by 1.5% on average. Its competing phases and elements may have used any of our builds. Put on one zero, their energies agreed within 0.13 meV per atom in nine of ten, but about one magnetic run in fifty ended in another state."}, "notes": ["A learned potential took the relaxation's first steps, and DFT finished it. No distortion of lower symmetry was looked for, except any that an order of spins or orbitals brings, so the crystal may be unstable against one.", "The hull is built from a list of measured and predicted phases of these elements, in the same method. Most of those were relaxed by a learned potential and then loosely by DFT, which in a few left the potential's cell as it was.", "The states at the Fermi level are averaged over about 0.1 eV.", "A label such as Ca1 counts that element's sites, in the structure's order.", "The formation energy is relative to fcc Ca, α-Ga and fcc Al.", "Our list of phases has no other structure of this formula, so none was compared."], "values": {"formation_energy_eV_per_atom": -0.387, "energy_above_hull_meV_per_atom": 60, "cohesive_energy_eV_per_atom": 3.29, "band_gap_eV": 0.0, "states_at_fermi_level_per_eV_per_atom": 0.25, "unenhanced_sommerfeld_coefficient_mJ_per_K2_per_mol_of_atoms": 0.59, "density_g_per_cm3": 3.7, "volume_Å3_per_atom": 20.68, "magnetic_order": "none", "dimensions_of_bonding": 3, "is_polar": false, "nearest_neighbours_Å": {"Ga–Ga": 2.54, "Ga–Al": 2.56, "Ca–Ga": 3.14}, "neighbours": {"Ca1": "6 Ga (4 at 3.15 and 2 at 3.20 Å), 8 Al at 3.57 Å and 4 Ca at 3.87 Å", "Ca2": "6 Ga (4 at 3.14 and 2 at 3.23 Å), 6 Al (4 at 3.18 and 2 at 3.35 Å) and 3 Ca (1 at 3.52 and 2 at 3.87 Å) [2 more Ga at 3.74 Å]", "Ga1": "1 Ga at 2.54 Å, 2 Al at 2.56 Å and 6 Ca (4 at 3.14 and 2 at 3.15 Å)", "Ga2": "6 Al (2 at 2.68 and 4 at 2.75 Å) and 3 Ca (1 at 3.20 and 2 at 3.23 Å)", "Al": "4 Ga (1 at 2.56, 1 at 2.68 and 2 at 2.75 Å), 1 Al at 2.65 Å and 5 Ca (2 at 3.18, 1 at 3.35 and 2 at 3.57 Å) [2 more Al at 3.42 Å]"}, "lowest_mixture_of_other_formulas": [{"formula": "CaGa2Al2", "space_group": "I4/mmm", "share_of_atoms": 0.455, "formation_energy_eV_per_atom": -0.405, "structure_is_from": "the Materials Project"}, {"formula": "CaAl2", "space_group": "Fd-3m", "share_of_atoms": 0.273, "formation_energy_eV_per_atom": -0.363, "structure_is_from": "the Materials Project"}, {"formula": "CaGa2", "space_group": "P6_3/mmc", "share_of_atoms": 0.273, "formation_energy_eV_per_atom": -0.601, "structure_is_from": "the Materials Project"}], "energy_above_that_mixture_meV_per_atom": 60}, "structure": {"cell": {"a": 4.547, "b": 6.902, "c": 14.493}, "sites": [["Ca", "2a", 0, 0, 0], ["Ca", "4j", 0.5, 0, 0.3785], ["Ga", "4h", 0, 0.1837, 0.5], ["Ga", "4i", 0, 0, 0.2206], ["Al", "8l", 0, 0.3079, 0.3338]], "relaxed_in": "r²SCAN", "before_relaxation": {"source": "a calculated one from the Alexandria database", "space_group": "Immm", "cell": {"a": 4.531, "b": 6.964, "c": 14.716}, "sites": [["Ca", "2a", 0, 0, 0], ["Ca", "4j", 0.5, 0, 0.3784], ["Ga", "4h", 0, 0.1857, 0.5], ["Ga", "4i", 0, 0, 0.2211], ["Al", "8l", 0, 0.3074, 0.3346]]}}, "notes_on_the_results": {"notes": ["No moments survive from a start with parallel spins.", "It has no gap, as the valence and conduction bands overlap, by at least 0.54 eV."]}, "run_times": {"relaxation_and_ground_state": ["The learned potential PET-MAD, first guess at the structure, which DFT may not use (11 atoms): 10 s on 4 vCPUs (AMD EPYC).", "r²SCAN single point, 3 runs (11 atoms): from 9 s (135 k-points, light settings) to 15 s (135 k-points, spin-polarised, light settings) on 4 vCPUs (AMD EPYC), summing to 36 s.", "r²SCAN single point (11 atoms, 432 k-points): 6 s on 16 vCPUs (AMD EPYC).", "r²SCAN relaxation, 2 runs (11 atoms): 6 s (200 k-points, 6 steps) and 13 s (432 k-points, 4 steps) on 16 vCPUs (AMD EPYC).", "r²SCAN single point with band energies, 2 runs (11 atoms, 192 k-points): 11 s (bands at 175 k-points) and 21 s (bands at 591 k-points) on 16 vCPUs (AMD EPYC).", "r²SCAN single point with band energies, 2 runs (11 atoms, 192 k-points): 14 s (bands at 15 k-points) and 15 s (bands at 26 k-points) on 4 vCPUs (AMD EPYC).", "Together these used 20 vCPU-minutes."]}}